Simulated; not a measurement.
{"formula": "ZnCo2SbO6", "space_group": "P1", "property": "orbital make-up of the electronic states", "method": {"name": "r²SCAN+U (U = 2.3 eV on Co), with Löwdin's projections of the states", "program": "our DFT code", "known_error": "In our tests on eleven compounds of Cr to Ni, VASP's U, which acts on other orbitals than our DFT code's, gave the d states 1 to 9 points more of the valence edge, in one made the lowest empty state another band's, and moved the d states' centre up by up to 0.4 eV and the anion's p down by up to 0.6 in the five where those were compared, while another choice of orbitals often changes a share by 10 to 60% of itself."}, "notes": ["Our DFT code projects the states on free atoms' orbitals, made orthogonal by Löwdin's method, and our own script averages over energy, so counts and shares are approximate.", "A shell's centre is the mean energy of the middle 80% of its filled states, over all its element's atoms, and its marks are the means around their 10% and 90% points. Its count includes its share of the bonds, so a formally empty shell has one too.", "What a shell has below the lowest energy that is counted, as in the 2s bands of N, O and F, is left out, so its count can be short.", "In our tests against measurement (in arXiv:1505.05245 and arXiv:2007.11150), r²SCAN put the d states of Zn and Cd 1.6 to 3.2 eV too high.", "Energies are from the valence-band top, and states are counted down to −12 eV, or −17 for Zn 3d and Sb 5s. A shell may have gaps between its marks, so its centre is a mean and needn't be a level. Weight in a distant band can pull a mark far out, and the centre too.", "The U lowers the filled states of the shell that it acts on and raises the empty ones, so these figures depend on its size.", "The shares of the highest filled and the lowest empty state are means over any states that are degenerate with them. Those within 0.3 eV can differ, since a flatter band nearby can outweigh that state.", "The rest of the states lies in shells that aren't named, such as most elements' outer s, or in no orbital, as between the atoms. Most metals' empty p shells aren't projected on, so their neighbours' counts and shares take in part of that weight.", "These states are calculated without spin–orbit coupling, which would split Sb 5p.", "The remaining notes are on the crystal's structure and ground state.", "In our tests on oxides, the gap in r²SCAN with a U missed measured ones by 0.5 eV on average, and was about as often too wide as too narrow.", "r²SCAN+U can choose the wrong magnetic order, or give one to a crystal that really has none.", "With a U, an order of the d orbitals can distort a crystal far more than it really does."], "caution": "The crystal's structure or ground state is in some doubt; see the notes after the results.", "structure": {"cell": {"a": 5.08, "b": 5.136, "c": 5.46, "alpha": 62.25, "beta": 89.51, "gamma": 61.36}, "sites": [["Zn", "1a", 0, 0, 0], ["Co", "1a", 0.2677, 0.4615, 0.8158], ["Co", "1a", 0.7824, 0.4331, 0.3636], ["Sb", "1a", 0.4748, 0.0449, 0.439], ["O", "1a", 0.0738, 0.5222, 0.1682], ["O", "1a", 0.2024, 0.9317, 0.6584], ["O", "1a", 0.3899, 0.941, 0.1521], ["O", "1a", 0.5814, 0.2403, 0.6328], ["O", "1a", 0.6865, 0.2511, 0.1632], ["O", "1a", 0.8598, 0.5715, 0.6217]], "relaxed_in": "r²SCAN+U (U = 2.3 eV on Co)", "starting_structure": "a calculated one from the Alexandria database"}, "values": {"filled_shells": {"Zn 3d": {"electrons_per_atom": 9.9, "centre_eV": -4.81, "lower_mark_eV": -5.9, "upper_mark_eV": -2.8}, "Co 3d": {"electrons_per_atom": 7.1, "centre_eV": -3.03, "lower_mark_eV": -5.7, "upper_mark_eV": -0.6}, "Sb 5s": {"electrons_per_atom": 0.7, "centre_eV": -8.6, "lower_mark_eV": -9.0, "upper_mark_eV": -4.7}, "Sb 5p": {"electrons_per_atom": 1.0, "centre_eV": -5.43, "lower_mark_eV": -6.7, "upper_mark_eV": -2.6}, "O 2p": {"electrons_per_atom": 5.1, "centre_eV": -3.45, "lower_mark_eV": -6.4, "upper_mark_eV": -1.0}}, "shares_within_0.3_eV_of_the_valence_band_top_percent": {"O 2p": 53, "Co 3d": 43, "Zn 3d": 1, "Sb 5p": 1, "the rest": 2}, "shares_within_0.3_eV_of_the_conduction_band_bottom_percent": {"O 2p": 52, "Co 3d": 42, "Sb 5p": 1, "Zn 3d": 1, "the rest": 5}, "shares_of_the_highest_filled_state_percent": {"O 2p": 56, "Co 3d": 41, "Zn 3d": 1, "the rest": 2}, "shares_of_the_lowest_empty_state_percent": {"O 2p": 49, "Co 3d": 43, "Sb 5p": 1, "Zn 3d": 1, "the rest": 6}}, "ground_state": {"method": "r²SCAN+U", "program": "our DFT code", "energy_above_hull_meV_per_atom": 97, "magnetic_order": "antiferromagnetic"}, "notes_on_the_results": {"notes": ["The remaining notes are on the crystal's structure and ground state.", "The crystal's relaxation began in space group R3 with 10 atoms in the primitive cell, and didn't keep that symmetry.", "The electrons with a U may settle in several states, and this is the lowest that a search found in this cell."]}, "run_times": {"this_property": ["Our DFT code, r²SCAN+U single point with density of states (20 atoms, 144 k-points, 880-point k-mesh for the density of states, spin-polarised): 5.9 min on 16 vCPUs (AMD EPYC)."]}}